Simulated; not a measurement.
{"formula": "Li8OBr3Cl3", "space_group": "R-3m", "property": "effective masses", "method": {"name": "r²SCAN without spin–orbit coupling or phonons, as the bare bands' conductivity masses, averaged over each edge's carriers at 300 K", "program": "The DFT code and BoltzTraP2 26.3.1", "known_error": "In our tests against HSE06 with spin–orbit coupling, r²SCAN's mean masses were 8% off for the electrons of 12 semiconductors and 13% off for the holes of nine, which were mostly too light."}, "notes": ["A carrier's mass is the harmonic mean over directions.", "The distance to the next band is the least at one k-point, among the states within 0.1 eV of the edge.", "The remaining notes are on the crystal's structure and ground state.", "The gap in r²SCAN is typically 20 to 30% too narrow, by our tests."], "structure": {"cell": {"a": 7.252, "c": 18.1}, "sites": [["Li", "6c", 0, 0, 0.2564], ["Li", "18h", 0.1273, 0.8727, 0.061], ["O", "3a", 0, 0, 0], ["Br", "9d", 0.5, 0, 0.5], ["Cl", "9e", 0.5, 0, 0]], "relaxed_in": "r²SCAN", "starting_structure": "a calculated one from the Alexandria database"}, "values": {"electron_mass_mₑ": 0.54, "electron_masses_by_direction_mₑ": {"in the ab plane": 0.52, "along c": 0.6}, "electron_density_of_states_mass_mₑ": 0.54, "effective_density_of_conduction_states_at_300_K_per_cm3": 9.9e+18, "conduction_bottom_at": "Γ", "distance_to_the_next_conduction_band_eV": 1.26, "hole_mass_mₑ": 1.7, "hole_masses_by_direction_mₑ": {"in the ab plane": 1.3, "along c": 4.8}, "hole_density_of_states_mass_mₑ": 3.9, "effective_density_of_valence_states_at_300_K_per_cm3": 1.9e+20, "valence_top_at": "Γ", "distance_to_the_next_valence_band_eV": 0.0}, "ground_state": {"method": "r²SCAN", "program": "dft", "energy_above_hull_meV_per_atom": 36, "magnetic_order": "none"}, "notes_on_the_results": {"notes": ["Two bands meet at the valence top, to within 5 meV."]}, "run_times": {"this_property": ["r²SCAN single point with band energies (15 atoms, 50 k-points, bands at 32 k-points): 13 s on 4 vCPUs (Intel Xeon).", "r²SCAN single point with band energies, 4 runs (15 atoms, 50 k-points): from 9 s to 27 s (both of those: bands at 320 k-points) on 16 vCPUs, summing to 68 s.", "BoltzTraP2, band interpolation and Boltzmann transport (15 atoms, 5 bands, 448 irreducible k-points): 4 s on 4 vCPUs (AMD EPYC).", "Together these used 19 vCPU-minutes."]}}